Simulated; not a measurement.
{"formula": "Cs2LiGdBr6", "space_group": "Fm-3m", "property": "electric field gradients and quadrupole couplings", "method": {"name": "r²SCAN+rVV10", "program": "dft", "known_error": "In our tests on 74 crystals, none a known magnet or with a U, 83 quadrupole couplings lay typically 10% from the measured ones, but small ones can be far off, and in four salts with nearly degenerate d orbitals Fe's Mössbauer splittings were mostly 1.6 to 3 times too large."}, "notes": ["The gradients are for atoms at rest. Vzz is the tensor's principal value of largest size. A coupling is the size of eQVzz/h, for the isotope's tabulated quadrupole moment Q (Stone, IAEA, INDC(NDS)-0833, 2021).", "Spin–orbit coupling is left out, which can move the gradients at and beside Gd. In our tests it moved some heavy elements' by next to nothing, and Bi's in Bi₂Se₃ by over half.", "The gradients are those of the magnetic state, whose order, uneven filling of the orbitals or slight distortion can give a site a gradient or an asymmetry that the structure's symmetry forbids. Where it makes a site's atoms differ, the largest is given. An NQR line leaves out the hyperfine field of that order, which would split it.", "The remaining notes are on the crystal's structure and ground state.", "The gap of a halide in r²SCAN+rVV10 is typically 25 to 35% too narrow, by our tests.", "r²SCAN+rVV10 can choose the wrong magnetic order, or give one to a crystal that really has none."], "caution": "The crystal's structure or ground state is in some doubt; see the notes after the results.", "structure": {"cell": {"a": 11.004}, "sites": [["Cs", "8c", 0.25, 0.25, 0.25], ["Li", "4a", 0, 0, 0], ["Gd", "4b", 0.5, 0.5, 0.5], ["Br", "24e", 0.2457, 0, 0]], "relaxed_in": "r²SCAN+rVV10", "starting_structure": "a calculated one from the Open Quantum Materials Database"}, "values": {"sites": {"Cs": {"Vzz_1e21_V_per_m2": 0.0}, "Li": {"Vzz_1e21_V_per_m2": 0.0}, "Gd": {"Vzz_1e21_V_per_m2": 0.0}, "Br": {"Vzz_1e21_V_per_m2": 8.85, "asymmetry": 0.0, "Vzz_axis": "along ⟨100⟩ (along its bonds to Gd and Li)", "isotope": "79Br", "quadrupole_coupling_size_MHz": 66.0, "highest_NQR_line_MHz": 33.0}}}, "ground_state": {"method": "r²SCAN+rVV10", "program": "dft", "energy_above_hull_meV_per_atom": 0, "magnetic_order": "ferromagnetic", "kind_of_order_is_decided_in_this_method": false}, "notes_on_the_results": {"notes": ["Among the atoms of Br, Vzz lies along 3 different directions.", "By Löwdin's projections, Br's p orbital along the axis of Vzz holds 1.78 electrons, and the two across it 1.84 each on average. These counts move charge from anions to cations, so they compare only between sites with like neighbours, and to about 0.03 electron. In our tests an imbalance of under 0.2 electron followed the gradient poorly.", "The remaining notes are on the crystal's structure and ground state.", "The magnetic order is undecided, since the lowest states are too close to rank with confidence. The spins lie 7.8 Å or more apart and hardly couple, so they would be paramagnetic at all but the lowest temperatures."]}, "run_times": {"this_property": ["r²SCAN+rVV10 single point with electric field gradients (10 atoms, 128 k-points, spin-polarised): 58 s on 4 vCPUs (Intel Xeon).", "r²SCAN+rVV10 single point (10 atoms, 128 k-points, spin-polarised): 69 s on 4 vCPUs (Intel Xeon).", "Together these used 8.5 vCPU-minutes."]}}